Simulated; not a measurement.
{"formula": "C12H9MnO3S", "space_group": "P2_1/m", "property": "electric field gradients and quadrupole couplings", "method": {"name": "r²SCAN+rVV10", "program": "dft", "known_error": "In our tests on 74 crystals, 83 quadrupole couplings of various elements lay typically 10% from the measured ones, and within 25% four times in five, though small ones can be far off."}, "notes": ["The gradients are for atoms at rest. Vzz is the tensor's principal value of largest size. A coupling is the size of eQVzz/h, for the isotope's tabulated quadrupole moment Q (Stone, IAEA, INDC(NDS)-0833, 2021). A site's number counts its element's sites in the structure's order.", "Our tests had no ²H. Where water or a CH₃, NH₃ or NH₄ group turns, a measured coupling is an average, and can be far smaller."], "caution": "Some of these results are doubtful; see the notes after them.", "structure": {"cell": {"a": 6.287, "b": 9.016, "c": 9.808, "beta": 96.66}, "sites": [["Mn", "2e", 0.0292, 0.25, 0.3818], ["H", "2e", 0.3655, 0.25, 0.5983], ["H", "4f", 0.1194, 0.6025, 0.1162], ["H", "4f", 0.2771, 0.5655, 0.982], ["H", "4f", 0.3232, 0.0075, 0.439], ["H", "4f", 0.4, 0.6114, 0.148], ["C", "2e", 0.3402, 0.25, 0.4875], ["C", "2e", 0.9187, 0.25, 0.5381], ["C", "4f", 0.138, 0.6004, 0.6828], ["C", "4f", 0.2675, 0.5507, 0.0914], ["C", "4f", 0.276, 0.1083, 0.1313], ["C", "4f", 0.2961, 0.1695, 0.2625], ["C", "4f", 0.3133, 0.1207, 0.4036], ["O", "2e", 0.8462, 0.25, 0.6414], ["O", "4f", 0.2392, 0.4995, 0.7241], ["S", "2e", 0.2618, 0.25, 0.0153]], "relaxed_in": "r²SCAN+rVV10", "starting_structure": "a measured one from the Crystallography Open Database"}, "values": {"sites": {"Mn": {"Vzz_1e21_V_per_m2": 8.22, "asymmetry": 0.68, "Vzz_axis": "at 32° to its shortest bond (to C)", "isotope": "55Mn", "quadrupole_coupling_size_MHz": 65.6, "highest_NQR_line_MHz": 18.3}, "H1": {"Vzz_1e21_V_per_m2": 2.92, "asymmetry": 0.04, "isotope": "2H", "quadrupole_coupling_size_MHz": 0.202, "highest_NQR_line_MHz": 0.153}, "H2": {"Vzz_1e21_V_per_m2": 2.75, "asymmetry": 0.04, "isotope": "2H", "quadrupole_coupling_size_MHz": 0.19, "highest_NQR_line_MHz": 0.144}, "H3": {"Vzz_1e21_V_per_m2": 2.8, "asymmetry": 0.04, "isotope": "2H", "quadrupole_coupling_size_MHz": 0.193, "highest_NQR_line_MHz": 0.147}, "H4": {"Vzz_1e21_V_per_m2": 3.0, "asymmetry": 0.06, "isotope": "2H", "quadrupole_coupling_size_MHz": 0.207, "highest_NQR_line_MHz": 0.158}, "H5": {"Vzz_1e21_V_per_m2": 2.78, "asymmetry": 0.03, "isotope": "2H", "quadrupole_coupling_size_MHz": 0.192, "highest_NQR_line_MHz": 0.146}, "C1": {"Vzz_1e21_V_per_m2": 2.91, "asymmetry": 0.32}, "C2": {"Vzz_1e21_V_per_m2": -6.22, "asymmetry": 0.09}, "C3": {"Vzz_1e21_V_per_m2": -6.46, "asymmetry": 0.09}, "C4": {"Vzz_1e21_V_per_m2": 1.16, "asymmetry": 0.14}, "C5": {"Vzz_1e21_V_per_m2": 1.53, "asymmetry": 0.89}, "C6": {"Vzz_1e21_V_per_m2": 2.11, "asymmetry": 0.19}, "C7": {"Vzz_1e21_V_per_m2": 1.61, "asymmetry": 0.63}, "O1": {"Vzz_1e21_V_per_m2": -0.92, "asymmetry": 0.23, "isotope": "17O", "quadrupole_coupling_size_MHz": 0.567, "highest_NQR_line_MHz": 0.168}, "O2": {"Vzz_1e21_V_per_m2": 0.99, "asymmetry": 0.59, "isotope": "17O", "quadrupole_coupling_size_MHz": 0.613, "highest_NQR_line_MHz": 0.174}, "S": {"Vzz_1e21_V_per_m2": 14.8, "asymmetry": 0.1, "isotope": "33S", "quadrupole_coupling_size_MHz": 24.8, "highest_NQR_line_MHz": 12.4}}}, "ground_state": {"method": "r²SCAN+rVV10", "program": "dft", "energy_above_hull_meV_per_atom": 289, "magnetic_order": "none"}, "notes_on_the_results": {"notes": ["By Löwdin's projections, Mn's d orbitals hold 5.96 electrons, and dxy + dx²−y² − (dxz + dyz)/2 − dz² is +0.23, with z along the axis of Vzz. These counts move charge from anions to cations, so they compare only between sites with like neighbours, and to about 0.03 electron. A positive imbalance makes Vzz more positive, but uneven p orbitals, which aren't counted, often outweigh it.", "Where the asymmetry is near 1, Vzz's sign and axis say little.", "The remaining notes are on the crystal's structure and ground state.", "In our tests on crystals of molecules, so narrow a gap in r²SCAN+rVV10 was typically 25 to 40% narrower than HSE06's."]}, "run_times": {"this_property": ["r²SCAN+rVV10 single point with electric field gradients (52 atoms, 72 k-points): 21 s on 16 vCPUs (AMD EPYC).", "r²SCAN+rVV10 single point (52 atoms, 72 k-points): 33 s on 16 vCPUs (AMD EPYC).", "Together these used 14 vCPU-minutes."]}}